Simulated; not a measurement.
{"material": "amorphous Zn₅₄Ga₂₃In₂₃ oxide", "nominal_atomic_percent": {"Ga": 10.31, "In": 10.31, "O": 55.16, "Zn": 24.22}, "how_its_cells_were_made": "The learned potential PET-MAD-S 1.6 cooled 6 melts of about 97 atoms (starting temperature 3000 to 3300 K) at 67 to 74 K/ps, with its pressure corrected to DFT's, to 45% of their starting temperature, and then to 300 K in a few ps. VASP, in r²SCAN+rVV10 without spin, then relaxed each glass's atoms and volume at 0 K. Springs kept the hot anions from pairing. So fast a quench leaves more disorder than a real glass has, and the composition may really crystallise or unmix.", "cell": "Number 4 of 6. One cell's values scatter about the glass's.", "atoms_in_the_cell": {"Ga": 10, "In": 10, "O": 54, "Zn": 24}, "structure": {"method": "A learned potential's quench, last relaxed in r²SCAN+rVV10 by our DFT code.", "cubic_cell_side_angstrom": 10.69, "positions_angstrom": {"Ga": [[6.59, 0.42, 8.92], [1.57, 1.69, 8.43], [9.12, 4.95, 1.26], [3.83, 0.15, 2.91], [7.59, 2.79, 0.07], [9.82, 1.74, 6.37], [10.42, 3.5, 3.69], [7.51, 10.07, 6.34], [7.68, 7.23, 4.47], [5.99, 8.29, 10.18]], "In": [[3.78, 10.29, 10.02], [1.09, 10.22, 1.22], [7.39, 1.43, 3.58], [2.12, 8.47, 4.72], [9.64, 9.49, 4.17], [4.77, 2.96, 8.68], [5.33, 4.96, 0.92], [4.96, 5.43, 5.72], [1.5, 8.21, 9.31], [4.35, 0.76, 6.11]], "O": [[8.3, 10.38, 2.77], [3.67, 4.56, 9.45], [8.62, 3.13, 3.82], [5.98, 1.45, 7.53], [6.36, 7.88, 3.39], [3.44, 8.0, 8.89], [0.74, 2.34, 2.36], [10.65, 4.87, 5.13], [5.82, 4.25, 7.25], [1.66, 8.32, 0.74], [7.4, 5.45, 1.78], [8.04, 10.23, 8.05], [7.75, 1.06, 10.19], [0.19, 8.13, 5.43], [1.13, 3.45, 7.73], [3.74, 6.04, 1.62], [8.76, 6.13, 7.81], [1.82, 10.43, 9.51], [9.25, 3.55, 0.09], [5.61, 0.4, 2.59], [8.67, 3.04, 6.89], [0.82, 10.07, 3.36], [5.37, 6.87, 7.25], [0.06, 0.87, 7.7], [3.59, 9.09, 3.27], [5.55, 9.54, 8.86], [5.36, 4.81, 3.75], [6.26, 3.8, 10.07], [10.17, 0.27, 0.19], [5.85, 2.11, 4.88], [8.73, 0.48, 5.37], [6.0, 6.5, 9.94], [1.03, 6.12, 9.85], [0.39, 2.29, 5.1], [10.51, 4.92, 2.43], [3.28, 1.3, 4.24], [5.03, 1.25, 10.06], [2.91, 0.55, 1.35], [8.25, 8.49, 5.72], [9.13, 7.54, 3.31], [1.52, 2.56, 10.19], [7.57, 5.61, 5.21], [3.3, 1.66, 7.73], [7.45, 8.82, 0.54], [3.11, 4.3, 4.96], [4.75, 8.98, 0.72], [7.0, 2.58, 1.81], [5.81, 9.89, 5.73], [3.74, 7.04, 5.0], [9.57, 6.61, 0.56], [1.62, 6.93, 3.13], [3.18, 9.63, 6.18], [4.14, 3.2, 1.81], [10.26, 8.42, 8.67]], "Zn": [[2.46, 2.59, 1.21], [5.34, 1.79, 1.18], [6.84, 5.81, 8.14], [3.41, 7.89, 1.66], [6.3, 9.36, 2.17], [10.66, 6.44, 4.01], [9.82, 6.44, 9.36], [0.87, 6.53, 1.26], [10.56, 2.21, 0.5], [4.42, 8.58, 7.25], [6.87, 2.81, 6.39], [9.82, 10.37, 8.9], [9.09, 4.83, 6.31], [1.72, 4.43, 9.28], [4.23, 6.25, 8.88], [1.36, 1.18, 3.9], [8.11, 7.37, 1.62], [1.57, 3.9, 5.98], [8.42, 10.52, 0.85], [4.99, 8.48, 4.61], [4.35, 3.1, 3.85], [7.23, 4.45, 3.55], [9.65, 7.8, 6.94], [3.21, 5.72, 3.48]]}}, "density": {"method": "The volume that VASP's r²SCAN+rVV10 gave after the learned potential's quench.", "known_error": "It was 4% from the measured density (root mean square) in 45 oxide glasses and dense films.", "g_per_cm3": 5.82}, "thermal_conductivity": {"method": "Calculated by the harmonic theory of Allen and Feldman, in r²SCAN+rVV10 without spin, by our plane-wave PAW DFT code. That relaxed the cell's atoms again at its volume, to 0.003 eV/Å, and found its force constants by perturbation theory, at 500 eV and Γ. They were interpolated to 4×4×4 wavevectors, with the long-ranged forces of the Born charges. A mode's diffusivity sums its couplings to the others by the heat flux, and we gave that sum's delta function a Gaussian's standard deviation of 0.98 meV, which is four spacings of the lower half of the modes. The modes have Bose–Einstein statistics, and the structure is frozen at every temperature. Anharmonicity, the long free paths of sound waves, any electrons' heat and a film's interfaces are left out.", "known_error": "It usually reads low, and it failed its check on films. For about 55 bulk oxide glasses at room temperature, it gave a median 0.8 of the measured value, and 0.65 to 1.1 for eight in ten. About a quarter of those were measured as diffusivities, which we multiplied by our own heat capacities. For 19 oxide and nitride films the median was 0.8 too, but that range was 0.5 to 1.6, and it predicted the changes between one laboratory's films no better than assuming none. In–Zn and In–Ga–Zn oxides read 0.45 to 0.75, and no oxide of Hf or Zr could be checked. Other temperatures are nearly unchecked, and the cold values can be much lower still, as Si₃N₄'s was at 100 K.", "cautions": ["Some of these results are doubtful; see the notes after them."], "at_300_k_w_per_m_k": 0.766, "along_x_y_and_z_at_300_k_w_per_m_k": [0.791, 0.799, 0.709], "by_temperature_w_per_m_k": {"100 K": 0.454, "150 K": 0.583, "200 K": 0.668, "250 K": 0.726, "300 K": 0.766, "400 K": 0.814, "500 K": 0.84, "600 K": 0.856}, "notes_on_the_results": {"cautions": ["In this cell, some interpolated modes away from Γ are imaginary, and are left out."]}}, "dielectric_response": {"method": "Perturbation theory in r²SCAN+rVV10 by our DFT code, on a shifted 2×2×2 mesh, with the ions' part from the harmonic modes at Γ. One soft mode can dominate that part in a cell.", "known_error": "These weren't themselves checked against measurements. In 356 oxide cells both constants were a median 2% above those of a method in VASP, whose static constant erred by about 25% against measured oxides. That one was 1.6 to 1.8 times too high for five of nine films with much La or Zr, and only 0.4 to 0.6 of the four highest measured constants, those of Nb₂O₅, SrTa₂O₆, LaLuO₃ and a bismuth borate.", "electronic_dielectric_constant": 4.12, "static_dielectric_constant": 16.1, "mean_born_charges_e": {"Ga": 2.85, "In": 3.2, "O": -2.05, "Zn": 2.11}}, "run_times": ["r²SCAN+rVV10 relaxation, perturbation theory with a field and Allen–Feldman sums in our DFT code (98 atoms): 688 s on 16 vCPUs (AMD EPYC)."]}